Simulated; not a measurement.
{"formula": "La3Zn2In3", "space_group": "Immm", "property": "electric field gradients and quadrupole couplings", "method": {"name": "r²SCAN", "program": "dft", "known_error": "In our tests on 74 crystals, 83 quadrupole couplings of various elements lay typically 10% from the measured ones, and within 25% four times in five, though small ones can be far off."}, "notes": ["The gradients are for atoms at rest. Vzz is the tensor's principal value of largest size. A coupling is the size of eQVzz/h, for the isotope's tabulated quadrupole moment Q (Stone, IAEA, INDC(NDS)-0833, 2021). A site's number counts its element's sites in the structure's order.", "Spin–orbit coupling is left out, which can move the gradients at and beside In. In our tests it moved some heavy elements' by next to nothing, and Bi's in Bi₂Se₃ by over half."], "caution": "Some of these results are doubtful; see the notes after them.", "values": {"sites": {"La1": {"Vzz_1e21_V_per_m2": -6.93, "asymmetry": 0.36, "isotope": "139La", "quadrupole_coupling_size_MHz": 34.5, "highest_NQR_line_MHz": 7.3}, "La2": {"Vzz_1e21_V_per_m2": -4.84, "asymmetry": 0.25, "isotope": "139La", "quadrupole_coupling_size_MHz": 24.1, "highest_NQR_line_MHz": 5.13}, "Zn": {"Vzz_1e21_V_per_m2": 1.76, "asymmetry": 0.23, "isotope": "67Zn", "quadrupole_coupling_size_MHz": 5.18, "highest_NQR_line_MHz": 1.54}, "In1": {"Vzz_1e21_V_per_m2": -16.4, "asymmetry": 0.05, "Vzz_axis": "along a", "isotope": "115In", "quadrupole_coupling_size_MHz": 307, "highest_NQR_line_MHz": 51.1}, "In2": {"Vzz_1e21_V_per_m2": -9.17, "asymmetry": 0.43, "Vzz_axis": "along a", "isotope": "115In", "quadrupole_coupling_size_MHz": 171, "highest_NQR_line_MHz": 28.1}}}, "structure": {"cell": {"a": 4.717, "b": 5.113, "c": 17.443}, "sites": [["La", "2a", 0, 0, 0], ["La", "4j", 0.5, 0, 0.3504], ["Zn", "4i", 0, 0, 0.2401], ["In", "2c", 0.5, 0.5, 0], ["In", "4j", 0.5, 0, 0.1462]], "relaxed_in": "r²SCAN", "starting_structure": "a calculated one from the Alexandria database"}, "ground_state": {"method": "r²SCAN", "program": "dft", "energy_above_hull_meV_per_atom": 80, "magnetic_order": "none"}, "notes_on_the_results": {"notes": ["By Löwdin's projections, In1's p orbital along the axis of Vzz holds 0.87 electrons, and the two across it 0.64 each on average; In2's p orbital along the axis of Vzz holds 0.93 electrons, and the two across it 0.80 each on average. These counts move charge from anions to cations, so they compare only between sites with like neighbours, and to about 0.03 electron. In our tests such counts followed large changes of a gradient, but not always those of about 10%.", "At La1, La2 and Zn, a coarser mesh of k-points may change the gradient by up to a quarter, or by 0.04 × 10²¹ V/m² where it is small."]}, "run_times": {"this_property": ["r²SCAN single point with electric field gradients, 2 runs (8 atoms): 9 s (972 k-points) and 14 s (1,944 k-points) on 16 vCPUs (AMD EPYC).", "r²SCAN single point (8 atoms, 392 k-points): 34 s on 4 vCPUs (Intel Xeon).", "Together these used 8.4 vCPU-minutes."]}}